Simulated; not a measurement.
{"formula": "Ba5(BO3)3F", "space_group": "Pnma", "property": "relaxed structure and ground state", "method": {"name": "LAK", "program": "VASP 6.6.1", "in_general": "The crystal is relaxed with density functional theory in VASP, a plane-wave PAW code, using LAK, a meta-GGA functional, with spin. DFT starts from a learned potential's guess (PET-MAD or PET-OMat) where that lies near the starting structure, and from the starting structure too where the guess goes far. A few collinear magnetic orders are tried wherever a moment survives, and the relaxation keeps the starting symmetry unless such an order lowers it. All this is at 0 K, for perfectly ordered crystals, without zero-point energy, spin–orbit coupling, a Hubbard U or long-range dispersion forces. VASP gives the energies, forces and stresses, and our own optimiser moves the atoms and the cell, with the stress corrected for the finite cutoff."}, "structure": {"cell": {"a": 7.664, "b": 15.021, "c": 10.375}, "sites": [["Ba", "4c", 0.2148, 0.25, 0.021], ["Ba", "8d", 0.0245, 0.6099, 0.2532], ["Ba", "8d", 0.2475, 0.1201, 0.3733], ["B", "4c", 0.2227, 0.25, 0.6142], ["B", "8d", 0.1998, 0.0405, 0.0597], ["O", "4c", 0.0688, 0.25, 0.5451], ["O", "4c", 0.2203, 0.25, 0.7482], ["O", "4c", 0.3809, 0.25, 0.5508], ["O", "8d", 0.0946, 0.0896, 0.1422], ["O", "8d", 0.2227, 0.037, 0.6039], ["O", "8d", 0.2268, 0.0681, 0.9335], ["F", "4c", 0.4018, 0.25, 0.2356]], "relaxed_in": "LAK", "starting_structure": "a measured one from the Crystallography Open Database", "before_relaxation": {"space_group": "Pnma", "cell": {"a": 7.608, "b": 14.83, "c": 10.287}, "sites": [["Ba", "4c", 0.2123, 0.25, 0.0207], ["Ba", "8d", 0.0262, 0.6101, 0.2517], ["Ba", "8d", 0.2441, 0.1195, 0.3737], ["B", "4c", 0.2194, 0.25, 0.6147], ["B", "8d", 0.1996, 0.0407, 0.0597], ["O", "4c", 0.0654, 0.25, 0.5461], ["O", "4c", 0.2187, 0.25, 0.7494], ["O", "4c", 0.3794, 0.25, 0.5507], ["O", "8d", 0.0919, 0.0884, 0.1428], ["O", "8d", 0.2193, 0.0373, 0.6052], ["O", "8d", 0.2265, 0.0685, 0.9336], ["F", "4c", 0.3984, 0.25, 0.2351]]}}, "values": {"volume_Å3_per_atom": 16.59, "density_g_per_cm3": 4.9, "formation_energy_eV_per_atom": -3.138, "band_gap_eV": 4.36, "least_direct_gap_eV": 4.36, "magnetic_order": "none"}, "measured": ["Measured at an unlisted temperature: a = 7.608 Å, b = 14.830 Å and c = 10.287 Å (Rashchenko et al., Journal of Applied Crystallography, 2013; COD 2300387). The relaxed volume is 2.9% larger. In the measured cell, the relaxed fractional coordinates put every atom within 0.03 Å of its measured place."], "notes_on_the_results": {"notes": ["Relaxed Ba₅(BO₃)₃F: space group Pnma, 72 atoms in the primitive cell, 16.59 Å³ per atom, 4.90 g/cm³", "Neighbours: Ba1 has 1 F at 2.65 Å and 7 O at 2.67 to 2.88 Å [1 more F at 3.48 Å]. Ba2 has 9 O at 2.64 to 3.25 Å. Ba3 has 2 F at 2.69 and 3.48 Å and 6 O at 2.70 to 2.98 Å [1 more O at 3.66 Å]. B1 and B2 have 3 O at 1.38 to 1.39 Å. O1, O2 and O3 have 1 B at 1.38 to 1.39 Å and 5 Ba at 2.67 to 3.06 Å. O4 has 1 B at 1.39 Å and 4 Ba (3 at 2.70 to 2.87 and 1 at 3.25 Å). O5 has 1 B at 1.39 Å and 3 Ba (1 at 2.64 and 2 at 2.71 Å). O6 has 1 B at 1.39 Å and 4 Ba at 2.74 to 2.90 Å. F has 6 Ba (1 at 2.65, 2 at 2.69 and 3 at 3.48 Å). The shortest Ba–B distance is 3.12 Å and Ba–Ba 3.83 Å.", "Formation energy: −3.138 eV per atom, from bcc Ba (space group Im-3m), α-rhombohedral B (space group R-3m), O₂ molecules and F₂ molecules.", "Magnetism: no moments survive from a start with parallel spins.", "Band gap (LAK): 4.36 eV, direct, at Γ."]}, "run_times": {"this_calculation": ["The learned potential PET-MAD, first guess at the structure, which DFT may not use (72 atoms): 19 s on 4 vCPUs (AMD EPYC).", "VASP, LAK single point, 2 runs (72 atoms): 27 min (4 k-points, spin-polarised, light settings) and 45 min (16 k-points) on 16 vCPUs.", "The learned potential PET-OMat, finite-difference Hessian to precondition DFT's relaxation (72 atoms): 19 s on 4 vCPUs (AMD EPYC).", "VASP, LAK relaxation (72 atoms, 4 k-points, 5 steps): 47 min on 16 vCPUs (AMD EPYC).", "VASP, LAK single point with band energies (72 atoms, 12 k-points, bands at 32 k-points): 92 min on 16 vCPUs (Intel Xeon).", "Together these used 56 vCPU-hours."]}}